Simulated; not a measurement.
{"formula": "LiSb3O4I2", "space_group": "Amm2", "property": "refractive index and optical absorption", "method": {"name": "r²SCAN with spin–orbit coupling, by independent particles, with the shift that would give HSE06's gap without the coupling, and without excitons, local fields or phonons", "program": "dft", "known_error": "In our tests it missed 15 measured gaps of compounds of Tl, Pb or Bi by 0.4 eV on average, mostly too low, and eight refractive indices were 4% too high."}, "notes": ["Each transition is smeared by 0.1 eV, which limits how well an onset is placed.", "The onsets share the error of HSE06's gap. In our tests on 31 oxides and halides of Zn, Cd, Ga, In, Ge, Sn or Sb, HSE06's gap was nearly always narrower than the measured one, by 0.55 eV on average.", "The remaining notes are on the crystal's structure and ground state.", "The gap in r²SCAN is typically 20 to 30% too narrow, by our tests.", "With spin–orbit coupling a gap in r²SCAN is usually too narrow, so it needn't be nearer the real one than the gap without."], "values": {"refractive_index_at_long_wavelengths": 2.59, "electronic_permittivity": 6.71, "refractive_index_at_589_nm": 2.85, "refractive_index_at_589_nm_by_polarisation": {"along a": 2.92, "along b": 2.94, "along c": 2.7}, "birefringence_at_long_wavelengths": 0.167, "birefringence_at_589_nm": 0.241, "abbe_number": null, "onset_of_direct_absorption_at_1_per_μm_eV": 2.42, "onset_above_band_gap_eV": 0.51, "onset_of_direct_absorption_at_10_per_μm_eV": 2.9, "direct_absorption_at_589_nm_per_μm": 0, "efficiency_of_an_ideal_solar_cell_0.5_μm_thick_by_direct_absorption_percent": 10.7}, "structure": {"cell": {"a": 5.427, "b": 5.447, "c": 13.203}, "sites": [["Li", "2a", 0, 0, 0], ["Sb", "2a", 0, 0, 0.3638], ["Sb", "2b", 0.5, 0, 0.5259], ["Sb", "2b", 0.5, 0, 0.8654], ["O", "8f", 0.2572, 0.2416, 0.4445], ["I", "2a", 0, 0, 0.7069], ["I", "2b", 0.5, 0, 0.1923]], "relaxed_in": "r²SCAN", "starting_structure": "a calculated one, made by putting other elements into a structure from the Materials Project or the Crystallography Open Database and relaxing it with the learned potential PET-OMat"}, "ground_state": {"method": "r²SCAN", "program": "dft", "energy_above_hull_meV_per_atom": 62, "magnetic_order": "none"}, "notes_on_the_results": {"notes": ["Every transition is moved up by 0.45 eV, which without the coupling would make the least direct gap 2.74 eV, as in HSE06. The coupling narrows r²SCAN's least direct gap by 0.40 eV, to 1.89 eV, which the shift makes 2.34 eV. It narrows r²SCAN's band gap by 0.23 eV, and the same change turns the 2.14 eV in HSE06 into 1.91 eV.", "Some polarisation reaches 1 per μm at 2.37 eV, and at 2.58 eV all of them do, a spread of 0.21 eV. By axis, it is first reached at 2.37 eV along a, 2.40 eV along b and 2.58 eV along c.", "Up to 9 eV, the mean ε₂, smoothed by 0.1 eV, has a peak of 9.8 at 5.7 eV.", "The mean index rises by 0.3117 from 656 to 486 nm, for an Abbe number of 6.0, which doesn't count, since the crystal absorbs at or near those wavelengths.", "Sunlight (AM1.5G) offers 16.7 mA/cm² above the band gap of 1.91 eV, of which a film 500 nm thick on a mirror, with no reflection at its front, absorbs 7.3 by direct transitions. With only the radiative loss of a perfect absorber with that gap, a film's efficiency would be 10.7%. With so indirect a gap a real film also absorbs with a phonon's help, as silicon does, and could be far more efficient.", "Without the coupling, by the same functional and shift, absorption would reach 1 per μm at 2.75 eV, which is 0.61 eV above its band gap of 2.14 eV; the spread between polarisations would be 0.10 eV; the index at 589 nm would be 2.80; a film's efficiency would be 5.7%."]}, "run_times": {"this_property": ["r²SCAN single point, 2 runs (10 atoms): 13 s (75 k-points) and 24 s (200 k-points) on 4 vCPUs (Intel Xeon).", "HSE06 single point with band energies (10 atoms, 75 k-points, bands at 7 k-points): 36 s on 16 vCPUs (Intel Xeon).", "r²SCAN+SOC single point with band energies (10 atoms, 75 k-points, with a search for the band edges over many further k-points): 26 s on 16 vCPUs (Intel Xeon).", "r²SCAN+SOC single point with independent-particle optics (10 atoms, 90 k-points, 5,760-point k-mesh for the optics, 184 bands): 15 min on 16 vCPUs (Intel Xeon).", "r²SCAN single point with independent-particle optics (10 atoms, 90 k-points, 5,760-point k-mesh for the optics, 92 bands): 2.9 min on 16 vCPUs (Intel Xeon).", "r²SCAN single point with independent-particle optics (10 atoms, 96 k-points, 48-point k-mesh for the optics, 92 bands, k·p interpolation between the k-points): 65 s on 4 vCPUs (Intel Xeon).", "Together these used 5.3 vCPU-hours."]}}